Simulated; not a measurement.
{"title": "Electromigration barriers: the Al adatom on Al3Lu(111)", "crystal": {"formula": "Al3Lu", "structure": "L12", "space group": "Pm-3m (221)", "r²SCAN conventional cell's edges in Å, and its angles": [4.16, 4.16, 4.16, 90.0, 90.0, 90.0]}, "face": "An ideal cut, bare and relaxed, with no search for a reconstruction or segregation. It has Al and Lu outermost. Of the 5 densest lattice planes that were compared, this has the lowest r²SCAN surface energy, as the mean of a cut's two sides.", "method": "Plane-wave PAW DFT, in a periodic slab of 60 atoms, 9.7 Å thick, with its lowest layers held, about 15 Å of vacuum and a dipole correction, at the perfect crystal's lattice at 0 K, with no spin–orbit coupling or zero-point energy. The learned potential PET-MAD proposed the starting structures, and gives none of the values. Structures and vibrations are r²SCAN's, without spin, with 0.25 eV of Gaussian smearing and k-points about 0.21 Å⁻¹ apart. Energies are single points on an interpolated mesh that is twice as fine, extrapolated from 0.15 eV of smearing to none, each with a search for lower electronic and magnetic states at 0.36 Å⁻¹. PBEsol and RPBE take those structures, scaled to their own volumes of the crystal. The smooth cutoff's middle is 360 eV in r²SCAN and 360 eV in the others.", "lab_check": "This method missed its lab check. The main method differed from 11 measured barriers of a metal's own adatom, on faces of Al, Cu, Ir, Rh and W, by 22% on average (9 too high), and gave no value for 1 more. Our limit for passing is 20%. Vacancies, formation energies and compounds' faces are unchecked.", "our_tests": "In r²SCAN, on pure metals, larger slabs moved 47 defects' easiest barriers on average by 5% of their mean size (0.29 eV at most, and 8 by over 10%), their formation energies by 10% (0.22 eV, and 22), and 39 activation energies by 4% (0.28 eV, and 7). Denser k-points moved barriers and activation energies by under 1% on average, and δD's prefactor by up to twofold. Compounds' faces weren't tested so. A search can miss a lower form or route. ", "about": "As this defect travels it carries 1 Al atom with it. A migration barrier is the highest saddle of the lowest route found on which the defect advances without end, over the lowest form that has the same atoms, which needn't lie on that route. How much it carries depends on its number too, so the activation energy adds its formation energy, with atoms taken from or given to the bulk. That is an effective energy at 300 °C, with the chemical potentials that the bulk's single defects set at the exact composition. δD is its number per area in equilibrium, with its vibrations' entropy, times its diffusion coefficient and an atom's volume, on a terrace with no steps or thermal expansion. Neither δD nor the activation energy is given where it forms for under 0.15 eV in this slab, since a face with so cheap a defect wouldn't stay as it was cut. Rates are from classical harmonic transition-state theory, with the forms in equilibrium with each other, and are poor for barriers under about 0.15 eV. All methods use r²SCAN's vibrations of all the free atoms, in which any mode under 0.6 THz counts as that, but for a saddle's unstable one. Diffusion is that of a walk on the listed hops. A hop with no prefactor of its own takes that of r²SCAN's limiting one, and a form with no vibrations of its own takes the entropy of r²SCAN's lowest. The walk's count of parallel paths can be threefold off. The temperatures stand for a working chip, an accelerated test and the hottest step in making its wiring, at zero pressure. The current's force isn't calculated here. Lengths are in Å, volumes in Å³, charges in e and moments in μB. Bader charges are rough, and are left out where the program found their basins unstable.", "search": {"about": "The potential tried the extra atom's hops, alone and in exchange with a neighbour. The defect could have at most two further misplaced atoms or empty sites, within about 5 Å, and no deeper than 1.6 Å. It sought no saddle over 7 eV. r²SCAN screened the likely hops by single points, and refined the lowest routes by climbing-image elastic bands.", "on the potential": {"forms": 4, "elastic bands": 2}, "in r²SCAN": {"single points": 3, "relaxations": 2, "elastic bands": 1}}, "effective formation energy of its lowest form, eV": {"PBEsol": 0.05}, "supercell": [[8.8245, 5.0948, 0.0], [-8.8245, 5.0948, 0.0], [0.0, 0.0, 25.0]], "top layers of the clean face, in r²SCAN": {"Al": {"mean Bader charge": -0.36}, "Lu": {"mean Bader charge": 1.25}}, "forms, with energies over each method's lowest": [{"form": 1, "energy, eV": {"r²SCAN": 0.0, "PBEsol": 0.0, "RPBE": 0.0}, "in r²SCAN": {"parts": [{"part": "Al adatom", "height over the top": 1.18, "straight beneath": "Lu, 3.6 down", "neighbours": {"Al": "3 at 2.54"}}], "structure": {"elements, in order": "Al18Lu6Al28Lu9", "positions": [[-7.3538, 4.2457, 6.5], [-4.4123, 4.2457, 6.5], [2.9415, 6.7931, 6.5], [-1.4707, 7.6423, 8.9017], [1.4707, 7.6423, 8.9017], [0.0, 5.0949, 8.9017], [4.4123, 4.2457, 6.5], [7.3538, 4.2457, 6.5], [-2.9415, 6.7931, 6.5], [1.4708, 2.5474, 8.9017], [4.4123, 2.5474, 8.9017], [-5.883, 5.0948, 8.9017], [-1.4707, 4.2457, 6.5], [1.4707, 4.2457, 6.5], [0.0, 1.6983, 6.5], [-4.4123, 2.5474, 8.9017], [-1.4708, 2.5474, 8.9017], [5.883, 5.0948, 8.9017], [0.0, 6.7931, 6.5], [-2.9415, 5.0948, 8.9017], [2.9415, 1.6983, 6.5], [0.0, 0.0, 8.9017], [-2.9415, 1.6983, 6.5], [2.9415, 5.0948, 8.9017], [1.4799, 5.9331, 11.3028], [-1.4847, 5.9417, 11.3026], [0.0048, 8.5047, 11.3026], [-7.3557, 4.2259, 13.7415], [-4.411, 4.2257, 13.7417], [2.9414, 6.794, 13.7977], [-1.3622, 7.6746, 16.2309], [1.4444, 7.5323, 16.2302], [-0.0824, 5.1732, 16.2299], [-4.4309, 5.9549, 11.3356], [1.4896, 0.8602, 11.3352], [2.9415, 3.375, 11.3353], [4.4285, 4.2575, 13.7415], [7.3528, 4.2454, 13.7977], [-2.9234, 6.802, 13.7418], [1.0576, 2.7859, 16.099], [4.8248, 2.7858, 16.098], [-5.8832, 4.6188, 16.0978], [-1.4568, 0.8468, 11.3028], [4.4033, 5.9333, 11.3026], [-2.9465, 3.41, 11.3026], [-1.4708, 4.2459, 13.7974], [1.4536, 4.2574, 13.742], [-0.0187, 1.7074, 13.7419], [-4.3863, 2.4374, 16.2304], [-1.5799, 2.5796, 16.2301], [5.965, 5.1731, 16.2304], [2.9416, 1.6985, 17.4143], [-5.8831, 3.3858, 11.3298], [-0.0002, 6.7935, 13.6397], [-3.0495, 5.1572, 16.2028], [5.8923, 3.4021, 11.3298], [2.9412, 1.6985, 13.8539], [0.1076, 0.0622, 16.2026], [-0.0095, 3.4021, 11.3298], [-2.9417, 1.6986, 13.6397], [2.9414, 4.9703, 16.2026]]}}}, {"form": 2, "energy, eV": {"r²SCAN": 0.69, "PBEsol": 0.54, "RPBE": 0.6}, "in r²SCAN": {"parts": [{"part": "Al adatom", "height over the top": 1.85, "straight beneath": "Lu, 6.7 down", "neighbours": {"Al": "3 at 2.62"}}]}}], "hops, with energies likewise": [{"hop": 1, "from form": 2, "to form": 1, "moves": ["Al goes 2.33 Å, from off the sites to Al's site", "Al goes 2.08 Å, from Al's site to off the sites"], "saddle, eV": {"r²SCAN": 0.79, "PBEsol": 0.71, "RPBE": 0.73}, "r²SCAN Vineyard prefactor from form 1, THz": 39.0}], "directions": {"in any direction": {"the hops in one period of r²SCAN's route, each in some orientation and sense": [1, 1], "limiting hop": {"r²SCAN": 1, "PBEsol": 1, "RPBE": 1}, "migration barrier, eV": {"r²SCAN": 0.79, "PBEsol": 0.71, "RPBE": 0.73, "spread": "0.08 eV, or 11% of their mean size"}, "rates": {"r²SCAN unstable mode, i THz": 1.7, "r²SCAN Vineyard prefactor from form 1, in the fixed cell, THz": 39.0, "log10 of the passages over one such saddle each way, per second, over the number of defects in the lowest form": {"100 °C": {"r²SCAN": 2.9, "PBEsol": 4.0, "RPBE": 3.8, "spread": 1.1}, "300 °C": {"r²SCAN": 6.6, "PBEsol": 7.3, "RPBE": 7.2, "spread": 0.7}, "400 °C": {"r²SCAN": 7.7, "PBEsol": 8.3, "RPBE": 8.1, "spread": 0.6}}}, "log10 of the defect's own diffusion coefficient at 300 °C, in cm²/s": {"r²SCAN": -8.1, "PBEsol": -7.4, "RPBE": -7.6}, "limiting saddle, in r²SCAN": {"moving atoms": [{"element": "Al", "off the straight line": 0.19, "neighbours": {"Al": "3 at 2.52"}}, {"element": "Al", "off the straight line": 0.1, "neighbours": {"Al": "1 at 2.52, 2 at 2.65", "Lu": "3 at 2.93"}}], "structure": {"elements, in order": "Al18Lu6Al28Lu9", "positions": [[-7.3538, 4.2457, 6.5], [-4.4123, 4.2457, 6.5], [2.9415, 6.7931, 6.5], [-1.4707, 7.6423, 8.9017], [1.4707, 7.6423, 8.9017], [0.0, 5.0949, 8.9017], [4.4123, 4.2457, 6.5], [7.3538, 4.2457, 6.5], [-2.9415, 6.7931, 6.5], [1.4708, 2.5474, 8.9017], [4.4123, 2.5474, 8.9017], [-5.883, 5.0949, 8.9017], [-1.4707, 4.2457, 6.5], [1.4707, 4.2457, 6.5], [0.0, 1.6983, 6.5], [-4.4123, 2.5474, 8.9017], [-1.4708, 2.5474, 8.9017], [5.883, 5.0948, 8.9017], [0.0, 6.7931, 6.5], [-2.9415, 5.0948, 8.9017], [2.9415, 1.6983, 6.5], [0.0, 0.0, 8.9017], [-2.9415, 1.6983, 6.5], [2.9415, 5.0948, 8.9017], [1.4813, 5.9373, 11.3145], [-1.4805, 5.9395, 11.3121], [0.0014, 8.501, 11.3087], [-7.3416, 4.2316, 13.7626], [-4.4253, 4.2408, 13.7674], [2.9456, 6.8082, 13.7728], [-1.1256, 7.4546, 16.2382], [1.5802, 7.628, 16.2053], [0.0392, 5.0078, 16.1924], [-4.4102, 5.9419, 11.3142], [1.4636, 0.845, 11.3219], [2.9408, 3.3994, 11.3142], [4.4198, 4.2435, 13.7697], [7.3512, 4.2442, 13.7752], [-2.9396, 6.8008, 13.7697], [1.293, 2.5994, 16.173], [3.9066, 2.2555, 16.4161], [-5.9268, 4.915, 16.1731], [-1.4617, 0.8455, 11.3087], [4.4035, 5.9377, 11.3121], [-2.9419, 3.409, 11.3145], [-1.4557, 4.2417, 13.7728], [1.4599, 4.2369, 13.7674], [-0.0061, 1.7159, 13.7625], [-4.4681, 2.625, 16.1925], [-1.4283, 2.6494, 16.2052], [5.8931, 5.4877, 16.2384], [5.8268, 3.3641, 17.6081], [-5.8823, 3.3955, 11.3242], [0.0082, 6.7899, 13.6738], [-2.9582, 5.1908, 16.2027], [5.8839, 3.3971, 11.3599], [2.9336, 1.6938, 13.7055], [-0.0572, -0.033, 16.1931], [-0.0005, 3.3977, 11.3242], [-2.9402, 1.707, 13.6738], [3.0163, 5.0324, 16.2026]]}}}}, "for reference, copper's adatom on (111), calculated alike": {"migration barrier, eV": {"r²SCAN": 0.05, "PBEsol": 0.05, "RPBE": 0.05}, "activation energy, with its formation, eV": {"r²SCAN": 0.94, "PBEsol": 0.99, "RPBE": 0.75}}, "doubts": ["Some of these results are doubtful; see the notes after them."], "notes_on_the_results": {"doubts": ["In r²SCAN the Al adatom on (111) forms for under 0.15 eV, so in equilibrium this face wouldn't stay as it was cut."]}, "run_times": ["r²SCAN relaxation of the crystal, and its stresses in each functional, in the DFT code (4 atoms): 30 s on 16 vCPUs (AMD EPYC).", "r²SCAN relaxation of the clean face in the DFT code (20 atoms): 45 s on 16 vCPUs (Intel Xeon).", "r²SCAN relaxation (60 atoms): 16 s on one H100.", "r²SCAN single point, with a search for lower electronic states, in the DFT code, 3 runs (60 to 61 atoms): 13 to 18 s each on one H100.", "PBEsol single point, with a search for lower electronic states, in the DFT code, 4 runs (60 to 61 atoms): 52 to 204 s each on 16 vCPUs (AMD EPYC, Intel Xeon, Intel Xeon 6975P-C).", "RPBE single point, with a search for lower electronic states, in the DFT code, 3 runs (60 to 61 atoms): 52 to 180 s each on 16 vCPUs (AMD EPYC, Intel Xeon).", "r²SCAN vibrations in the DFT code, 2 runs (60 to 61 atoms): 297 to 645 s each on 16 vCPUs (AMD EPYC).", "search for forms and paths on a learned potential (61 atoms): 108 s on 16 vCPUs (Intel Xeon).", "r²SCAN single points on proposed structures in the DFT code (61 atoms): 38 s on 16 vCPUs (AMD EPYC).", "r²SCAN relaxation, 2 runs (61 atoms): 24 to 46 s each on 16 vCPUs (AMD EPYC, Intel Xeon 6975P-C).", "r²SCAN climbing-image elastic band in the DFT code (61 atoms): 495 s on 16 vCPUs (Intel Xeon 6975P-C).", "r²SCAN single point, with a search for lower electronic states, in the DFT code (61 atoms): 92 s on 16 vCPUs (AMD EPYC).", "RPBE single point, with a search for lower electronic states, in the DFT code (61 atoms): 21 s on one H100.", "r²SCAN vibrations, for some of the atoms, in the DFT code, 2 runs (61 atoms): 2,529 to 3,058 s each on 16 vCPUs (Intel Xeon)."]}